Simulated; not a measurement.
{"material": "amorphous Ta₅₁Cu₂₇N₂₂", "nominal_atomic_percent": {"Cu": 27.0, "N": 22.0, "Ta": 51.0}, "how_its_cells_were_made": "The learned potential PET-MAD-S 1.6 cooled 6 melts of about 100 atoms (starting temperature 3800 to 4300 K) at 84 to 95 K/ps, with its pressure corrected to DFT's, to 45% of their starting temperature, and then to 300 K in a few ps. VASP, in r²SCAN at one k-point, without spin, then relaxed each glass's atoms and volume at 0 K. Springs keep nitrogen atoms from pairing while a cell is hot, so a real melt might lose that nitrogen as gas. So fast a quench leaves more disorder than a real glass has, and the composition may really crystallise or unmix.", "cell": "Number 6 of 6. One cell's values scatter about the glass's.", "atoms_in_the_cell": {"Cu": 27, "N": 22, "Ta": 51}, "structure": {"method": "A learned potential's quench, relaxed in r²SCAN by VASP.", "cubic_cell_side_angstrom": 11.125, "positions_angstrom": {"Cu": [[10.46, 10.45, 2.41], [5.5, 3.93, 3.89], [2.14, 1.07, 7.68], [2.39, 6.2, 9.0], [10.93, 1.58, 8.24], [2.93, 8.45, 10.24], [3.76, 1.47, 3.35], [0.29, 5.16, 8.64], [3.83, 6.41, 6.82], [0.89, 3.96, 4.47], [7.38, 6.67, 0.37], [7.25, 5.18, 5.25], [6.28, 5.98, 7.29], [4.93, 2.15, 5.35], [3.38, 10.3, 8.61], [9.16, 1.74, 6.54], [5.88, 9.24, 4.7], [4.07, 5.73, 3.59], [4.21, 2.04, 1.02], [6.37, 2.41, 2.23], [8.3, 0.76, 2.76], [6.04, 0.51, 3.85], [1.88, 3.42, 8.02], [2.94, 1.72, 9.81], [10.95, 3.52, 6.67], [5.58, 6.83, 5.14], [3.32, 4.3, 5.44]], "N": [[5.1, 10.63, 7.44], [9.08, 5.11, 1.24], [5.79, 8.5, 9.19], [8.59, 10.42, 1.32], [9.41, 3.72, 3.63], [9.64, 7.52, 9.46], [0.54, 9.29, 8.14], [5.39, 6.74, 0.64], [1.42, 3.67, 0.82], [1.95, 9.43, 5.48], [10.31, 2.26, 1.12], [7.53, 9.47, 7.49], [2.43, 10.69, 1.82], [9.28, 7.57, 4.07], [5.09, 4.46, 10.06], [0.33, 0.85, 4.99], [6.73, 1.39, 8.13], [9.98, 9.23, 6.16], [6.24, 9.37, 2.13], [7.48, 1.15, 10.65], [11.01, 7.8, 0.66], [10.35, 10.04, 10.19]], "Ta": [[6.7, 10.59, 9.14], [1.39, 6.18, 3.35], [9.04, 8.78, 0.06], [4.32, 4.2, 8.1], [10.8, 4.21, 2.01], [9.83, 6.95, 2.1], [1.37, 8.75, 1.75], [6.96, 0.06, 6.31], [8.31, 3.19, 0.52], [7.92, 2.57, 4.46], [10.61, 1.89, 3.49], [5.33, 8.58, 7.19], [6.75, 3.2, 7.01], [9.47, 10.18, 8.17], [7.68, 4.94, 2.72], [3.77, 10.67, 5.69], [2.71, 3.84, 2.46], [9.62, 0.59, 0.03], [0.4, 8.15, 9.84], [3.18, 8.06, 4.45], [2.09, 1.94, 5.31], [1.3, 1.36, 1.21], [9.82, 5.59, 4.68], [0.1, 8.31, 4.49], [7.13, 4.76, 9.44], [4.24, 9.89, 2.64], [10.36, 7.51, 7.4], [0.63, 10.63, 6.54], [4.61, 1.45, 7.78], [2.22, 8.33, 7.27], [1.24, 5.83, 6.24], [5.79, 2.37, 10.1], [9.56, 5.57, 10.39], [3.08, 4.05, 10.69], [3.53, 10.79, 0.09], [4.88, 6.6, 9.64], [8.52, 2.1, 9.03], [5.66, 8.77, 0.09], [8.06, 8.09, 5.78], [1.0, 10.95, 9.69], [8.17, 9.1, 2.98], [8.91, 5.0, 7.33], [1.6, 10.78, 3.7], [3.4, 7.02, 1.42], [7.69, 7.6, 8.84], [0.16, 3.15, 10.37], [6.52, 0.05, 1.01], [5.9, 7.36, 2.65], [9.51, 10.84, 4.92], [5.37, 4.68, 1.1], [1.13, 5.98, 0.41]]}}, "density": {"method": "The volume that VASP's r²SCAN gave after the learned potential's quench.", "known_error": "Against 31 measured amorphous metals it was 3% high on average, and its root-mean-square error in a change was 9%.", "g_per_cm3": 13.6}, "resistivity": {"method": "Calculated by the Kubo–Greenwood formula, in r²SCAN without spin, by our plane-wave PAW DFT code, at 500 eV on a shifted 3×3×3 mesh. The formula's delta function is broadened to a half-width of 0.1 eV at 1/e of its height. The conductivity is averaged over the axes. The structure is VASP's relaxed one, with no thermal motion, so the temperature enters only by the Fermi function. Spin–orbit coupling, localisation beyond the cell, and a real sample's impurities, voids and surfaces are left out.", "known_error": "It narrowly missed our bar on 93 measured amorphous metals with under 40% of Mn, Fe and Co. It was about 10% low on average, and the root-mean-square error of the logarithm was 26% (32% among films), against 53% for one constant. By a split made afterwards, the 71 that are based on transition metals give 21% against 28%, with 83% of clearly different pairs in the right order, where our bar is 85%. All ten that measure over 300 µΩ cm came out at 0.4 to 0.7 of that. Only one of the 93 held nitrogen, and none was a boride or phosphide of an early transition metal.", "at_300_k_microohm_cm": 235.0, "at_other_broadenings_microohm_cm": {"0.05 eV": 233.0, "0.2 eV": 218.0, "0.4 eV": 197.0}, "notes_on_the_results": {"cautions": ["The ten checked alloys that were calculated at over 200 µΩ cm came out at 0.5 to 1.4 of their measured values, and mostly too low."]}}, "density_of_states": {"method": "Our sums over the same levels, in r²SCAN without spin, by our plane-wave PAW DFT code, each broadened by exp(−x²/s²) with s = 0.15 eV, and counting both spins.", "known_error": "It wasn't checked against measurements. A measured Sommerfeld coefficient is larger than the bare one, by the electrons' coupling to vibrations and spins.", "at_the_fermi_level_per_ev_and_atom": 0.45}, "run_times": ["r²SCAN ground state and Kubo–Greenwood sums in our DFT code (100 atoms): 272 s on 16 vCPUs (AMD EPYC)."]}